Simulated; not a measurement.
{"material": "In₀.₀₆₂₅Ga₀.₉₃₇₅N/Al₀.₅Ga₀.₅N on In₀.₁₂₅Al₀.₈₇₅N(0001)", "family": "junctions of wurtzite nitrides and oxides", "design": {"substrate": "In0.125Al0.875N", "face": "0001", "first": "In0.0625Ga0.9375N", "second": "Al0.5Ga0.5N"}, "junction": "In₀.₀₆₂₅Ga₀.₉₃₇₅N/Al₀.₅Ga₀.₅N on In₀.₁₂₅Al₀.₈₇₅N(0001)", "substrate": "In0.125Al0.875N", "face": "0001", "method": "VASP. Each layer is strained to the substrate's lattice and relaxed in r²SCAN+rVV10. Its band edges are HSE06's, plus the shift that spin–orbit coupling gives the valence edge in r²SCAN. A superlattice of the two, relaxed in r²SCAN, lines them up. An alloy's conduction edge is the centre of its lowest unfolded valley.", "check_against_measurements": {"summary": "Against ten measured wurtzite junctions, all with GaN or ZnO as one side, changes in the barrier for holes were worse than predicting none. That comes from ScAlN on GaN, which missed a second-hand value (Jin et al., 2020, as quoted by Lonergan et al., 2026) by 0.79 eV. Our DFT code gives the same barrier within 0.01, and the cause is unchecked. Scandium was left out of these rules after that was seen. The other nine missed by 0.07 on average, where their measured barriers average only 0.11 and none is over 0.25, so they miss the bar too. Of four barriers for electrons, two came out at about half the measured value, and one at over twice it. Larger barriers are unchecked, and the gaps weren't scored.", "properties": {"barrier for electrons": {"bar": "missed, with only four measured junctions against the six needed, which were 0.18 eV off on barriers that average 0.33", "least_change_taken_as_resolved": "0.35 eV"}, "barrier for holes": {"bar": "missed, with an error in a change of 0.25 eV, or 0.09 without one junction with scandium, where predicting no change has 0.17 and the bar is half of that", "least_change_taken_as_resolved": "0.35 eV"}}, "failed": {"barrier for holes, counting one junction with scandium, which was then left out of the family": "an error in a change of 0.25 eV, against a bar of 0.09 and 0.17 for predicting no change"}}, "limits": "The atoms are at rest and the interfaces abrupt. Each layer is taken as coherent and uniform, whether or not it could be grown so. This method's gaps are mostly too small, by up to about 0.3 eV in cubic III–V compounds, 0.5 in cubic II–VI ones and 0.9 in ZnO, so it can close a narrow gap that is really open. On this polar face the layers' polarisation gives them fields. The barriers are the steps at the interfaces, without those. An alloy's small cell can split its top valence bands without any strain, which lifts its valence edge. The small cell also mixes the valleys, so the conduction edge can lie 0.3 eV above the cell's lowest level, and is then uncertain by about 0.1. The line-up is the mean over two cuts of the alloy's cell, of which the first is shown.", "definition": "A barrier is the step in energy that a carrier meets in passing from the first layer into the second, as the mean of the superlattice's two interfaces. For electrons it is the second layer's conduction edge less the first's, and for holes the first layer's valence edge less the second's.", "barriers_eV": {"HSE06": {"electrons": 0.764, "holes": 0.503}, "HSE06 with spin–orbit coupling": {"electrons": 0.764, "holes": 0.505}}, "alignment_as_calculated": "of type I, with both carriers in the first layer", "fields_along_0001_in_the_superlattices_layers_MV_per_cm": [-2.9, 2.8], "first_layer": {"material": "In0.0625Ga0.9375N", "cell": "one special quasirandom structure of 32 atoms", "unstrained_a_by_Vegards_law_A": 3.204, "mean_strain_in_plane_percent": -1.47, "strain_along_growth_axis_percent": 0.83, "mean_tensile_stress_in_plane_GPa": -6.7, "mean_bond_lengths_A": {"Ga–N": 1.938, "In–N": 2.082}, "band_gap_eV": {"HSE06": 2.989, "HSE06 with spin–orbit coupling": 2.986}, "HSE06_valleys_above_conduction_edge_eV": {"Γ": [0.0], "U": [2.2, 2.2, 2.2], "K": [3.01], "M": [3.41, 3.41, 3.41]}, "r2SCAN_splitting_of_top_two_valence_bands_by_strain_and_the_cells_low_symmetry_eV": 0.008, "structure_before_relaxing": {"cell_A": [[6.314, 0.0, 0.0], [-3.157, 5.468, 0.0], [0.0, 0.0, 10.521]], "symbols": ["In", "N", "Ga", "N", "Ga", "N", "Ga", "N", "Ga", "N", "Ga", "N", "Ga", "N", "Ga", "N", "Ga", "N", "Ga", "N", "Ga", "N", "Ga", "N", "Ga", "N", "Ga", "N", "Ga", "N", "Ga", "N"], "positions_A": [[0.0, 1.823, 1.315], [0.0, 1.823, 3.288], [1.578, 0.911, 3.945], [1.578, 0.911, 0.658], [0.0, 1.823, 6.576], [0.0, 1.823, 8.548], [1.578, 0.911, 9.206], [1.578, 0.911, 5.918], [-1.578, 4.557, 1.315], [-1.578, 4.557, 3.288], [0.0, 3.645, 3.945], [0.0, 3.645, 0.658], [-1.578, 4.557, 6.576], [-1.578, 4.557, 8.548], [0.0, 3.645, 9.206], [0.0, 3.645, 5.918], [3.157, 1.823, 1.315], [3.157, 1.823, 3.288], [4.736, 0.911, 3.945], [4.736, 0.911, 0.658], [3.157, 1.823, 6.576], [3.157, 1.823, 8.548], [4.736, 0.911, 9.206], [4.736, 0.911, 5.918], [1.578, 4.557, 1.315], [1.578, 4.557, 3.288], [3.157, 3.645, 3.945], [3.157, 3.645, 0.658], [1.578, 4.557, 6.576], [1.578, 4.557, 8.548], [3.157, 3.645, 9.206], [3.157, 3.645, 5.918]]}, "structure_after_relaxing": {"cell_A": [[6.314, 0.0, 0.0], [-3.157, 5.468, 0.0], [0.0, 0.0, 10.514]], "symbols": ["In", "N", "Ga", "N", "Ga", "N", "Ga", "N", "Ga", "N", "Ga", "N", "Ga", "N", "Ga", "N", "Ga", "N", "Ga", "N", "Ga", "N", "Ga", "N", "Ga", "N", "Ga", "N", "Ga", "N", "Ga", "N"], "positions_A": [[0.0, 1.823, 1.356], [-0.0, 1.823, 3.461], [1.597, 0.901, 3.991], [1.668, 0.859, 0.587], [0.0, 1.823, 6.574], [0.0, 1.823, 8.538], [1.591, 0.904, 9.17], [1.587, 0.906, 5.936], [-1.57, 4.562, 1.306], [-1.574, 4.559, 3.276], [-0.0, 3.667, 3.991], [0.0, 3.749, 0.587], [-1.587, 4.552, 6.579], [-1.589, 4.551, 8.522], [-0.0, 3.659, 9.17], [-0.0, 3.655, 5.936], [3.157, 1.813, 1.306], [3.157, 1.817, 3.276], [4.717, 0.901, 3.991], [4.646, 0.859, 0.587], [3.157, 1.832, 6.579], [3.157, 1.835, 8.522], [4.723, 0.904, 9.17], [4.727, 0.906, 5.936], [1.57, 4.562, 1.306], [1.574, 4.559, 3.276], [3.157, 3.645, 3.933], [3.157, 3.645, 0.659], [1.587, 4.552, 6.579], [1.589, 4.551, 8.522], [3.157, 3.645, 9.207], [3.157, 3.645, 5.89]]}}, "second_layer": {"material": "Al0.5Ga0.5N", "cell": "one special quasirandom structure of 32 atoms", "unstrained_a_by_Vegards_law_A": 3.142, "mean_strain_in_plane_percent": 0.48, "strain_along_growth_axis_percent": -0.1, "mean_tensile_stress_in_plane_GPa": 2.5, "mean_bond_lengths_A": {"Al–N": 1.898, "Ga–N": 1.949}, "band_gap_eV": {"HSE06": 4.257, "HSE06 with spin–orbit coupling": 4.255}, "HSE06_valleys_above_conduction_edge_eV": {"Γ": [0.0], "U": [1.53, 1.54, 1.54], "K": [2.07], "M": [2.28, 2.3, 2.32]}, "r2SCAN_splitting_of_top_two_valence_bands_by_strain_and_the_cells_low_symmetry_eV": 0.017, "structure_before_relaxing": {"cell_A": [[6.314, 0.0, 0.0], [-3.157, 5.468, 0.0], [0.0, 0.0, 10.123]], "symbols": ["Al", "N", "Al", "N", "Ga", "N", "Ga", "N", "Al", "N", "Al", "N", "Ga", "N", "Ga", "N", "Al", "N", "Ga", "N", "Al", "N", "Ga", "N", "Ga", "N", "Al", "N", "Ga", "N", "Al", "N"], "positions_A": [[0.0, 1.823, 1.265], [0.0, 1.823, 3.163], [1.578, 0.911, 3.796], [1.578, 0.911, 0.633], [0.0, 1.823, 6.327], [0.0, 1.823, 8.225], [1.578, 0.911, 8.858], [1.578, 0.911, 5.694], [-1.578, 4.557, 1.265], [-1.578, 4.557, 3.163], [0.0, 3.645, 3.796], [0.0, 3.645, 0.633], [-1.578, 4.557, 6.327], [-1.578, 4.557, 8.225], [0.0, 3.645, 8.858], [0.0, 3.645, 5.694], [3.157, 1.823, 1.265], [3.157, 1.823, 3.163], [4.736, 0.911, 3.796], [4.736, 0.911, 0.633], [3.157, 1.823, 6.327], [3.157, 1.823, 8.225], [4.736, 0.911, 8.858], [4.736, 0.911, 5.694], [1.578, 4.557, 1.265], [1.578, 4.557, 3.163], [3.157, 3.645, 3.796], [3.157, 3.645, 0.633], [1.578, 4.557, 6.327], [1.578, 4.557, 8.225], [3.157, 3.645, 8.858], [3.157, 3.645, 5.694]]}, "structure_after_relaxing": {"cell_A": [[6.314, 0.0, 0.0], [-3.157, 5.468, 0.0], [0.0, 0.0, 10.142]], "symbols": ["Al", "N", "Al", "N", "Ga", "N", "Ga", "N", "Al", "N", "Al", "N", "Ga", "N", "Ga", "N", "Al", "N", "Ga", "N", "Al", "N", "Ga", "N", "Ga", "N", "Al", "N", "Ga", "N", "Al", "N"], "positions_A": [[0.003, 1.821, 1.276], [0.034, 1.84, 3.169], [1.582, 0.912, 3.763], [1.58, 0.91, 0.711], [0.009, 1.824, 6.307], [0.005, 1.823, 8.252], [1.585, 0.913, 8.887], [1.617, 0.929, 5.665], [-1.585, 4.554, 1.274], [-1.584, 4.556, 3.179], [-0.006, 3.644, 3.764], [-0.037, 3.626, 0.699], [-1.581, 4.558, 6.308], [-1.614, 4.541, 8.265], [-0.005, 3.647, 8.887], [-0.002, 3.647, 5.654], [3.154, 1.83, 1.266], [3.122, 1.847, 3.156], [4.73, 0.918, 3.783], [4.734, 0.953, 0.693], [3.149, 1.828, 6.315], [3.15, 1.864, 8.218], [4.727, 0.918, 8.873], [4.699, 0.931, 5.734], [1.587, 4.552, 1.267], [1.583, 4.518, 3.217], [3.163, 3.64, 3.779], [3.197, 3.622, 0.631], [1.582, 4.547, 6.317], [1.612, 4.535, 8.28], [3.161, 3.638, 8.873], [3.16, 3.603, 5.671]]}}, "superlattice_before_relaxing": {"cell_A": [[6.314, 0.0, 0.0], [-3.157, 5.468, 0.0], [0.0, 0.0, 30.985]], "symbols": ["In", "N", "Ga", "N", "Ga", "N", "Ga", "N", "Ga", "N", "Ga", "N", "Ga", "N", "Ga", "N", "Ga", "N", "Ga", "N", "Ga", "N", "Ga", "N", "Ga", "N", "Ga", "N", "Ga", "N", "Ga", "N", "In", "N", "Ga", "N", "Ga", "N", "Ga", "N", "Ga", "N", "Ga", "N", "Ga", "N", "Ga", "N", "Al", "N", "Al", "N", "Ga", "N", "Ga", "N", "Al", "N", "Al", "N", "Ga", "N", "Ga", "N", "Al", "N", "Ga", "N", "Al", "N", "Ga", "N", "Ga", "N", "Al", "N", "Ga", "N", "Al", "N", "Al", "N", "Al", "N", "Al", "N", "Al", "N", "Al", "N", "Ga", "N", "Ga", "N", "Al", "N"], "positions_A": [[0.0, 1.823, 1.356], [-0.0, 1.823, 3.461], [1.597, 0.901, 3.991], [1.668, 0.859, 0.587], [0.0, 1.823, 6.574], [0.0, 1.823, 8.538], [1.591, 0.904, 9.17], [1.587, 0.906, 5.936], [-1.57, 4.562, 1.306], [-1.574, 4.559, 3.276], [-0.0, 3.667, 3.991], [-0.0, 3.749, 0.587], [-1.587, 4.552, 6.579], [-1.589, 4.551, 8.522], [-0.0, 3.659, 9.17], [-0.0, 3.655, 5.936], [3.157, 1.813, 1.306], [3.157, 1.817, 3.276], [4.717, 0.901, 3.991], [4.646, 0.859, 0.587], [3.157, 1.832, 6.579], [3.157, 1.835, 8.522], [4.723, 0.904, 9.17], [4.727, 0.906, 5.936], [1.57, 4.562, 1.306], [1.574, 4.559, 3.276], [3.157, 3.645, 3.933], [3.157, 3.645, 0.659], [1.587, 4.552, 6.579], [1.589, 4.551, 8.522], [3.157, 3.645, 9.207], [3.157, 3.645, 5.89], [0.0, 1.823, 11.87], [-0.0, 1.823, 13.975], [1.597, 0.901, 14.505], [1.668, 0.859, 11.101], [-1.57, 4.562, 11.82], [-1.574, 4.559, 13.79], [-0.0, 3.667, 14.505], [-0.0, 3.749, 11.101], [3.157, 1.813, 11.82], [3.157, 1.817, 13.79], [4.717, 0.901, 14.505], [4.646, 0.859, 11.101], [1.57, 4.562, 11.82], [1.574, 4.559, 13.79], [3.157, 3.645, 14.447], [3.157, 3.645, 11.173], [0.003, 1.821, 17.047], [0.034, 1.84, 18.941], [1.582, 0.912, 19.535], [1.58, 0.91, 16.482], [0.009, 1.824, 22.078], [0.005, 1.823, 24.024], [1.585, 0.913, 24.659], [1.617, 0.929, 21.436], [-1.585, 4.554, 17.045], [-1.584, 4.556, 18.951], [-0.006, 3.644, 19.535], [-0.037, 3.626, 16.47], [-1.581, 4.558, 22.079], [-1.614, 4.541, 24.036], [-0.005, 3.647, 24.659], [-0.002, 3.647, 21.425], [3.154, 1.83, 17.038], [3.122, 1.847, 18.927], [4.73, 0.918, 19.555], [4.734, 0.953, 16.464], [3.149, 1.828, 22.086], [3.15, 1.864, 23.989], [4.727, 0.918, 24.644], [4.699, 0.931, 21.506], [1.587, 4.552, 17.038], [1.583, 4.518, 18.988], [3.163, 3.64, 19.55], [3.197, 3.622, 16.402], [1.582, 4.547, 22.089], [1.612, 4.535, 24.052], [3.161, 3.638, 24.645], [3.16, 3.603, 21.442], [0.003, 1.821, 27.189], [0.034, 1.84, 29.083], [1.582, 0.912, 29.677], [1.58, 0.91, 26.624], [-1.585, 4.554, 27.187], [-1.584, 4.556, 29.093], [-0.006, 3.644, 29.677], [-0.037, 3.626, 26.612], [3.154, 1.83, 27.18], [3.122, 1.847, 29.069], [4.73, 0.918, 29.697], [4.734, 0.953, 26.607], [1.587, 4.552, 27.181], [1.583, 4.518, 29.13], [3.163, 3.64, 29.693], [3.197, 3.622, 26.545]]}, "superlattice_after_relaxing": {"cell_A": [[6.314, 0.0, 0.0], [-3.157, 5.468, 0.0], [0.0, 0.0, 30.985]], "symbols": ["In", "N", "Ga", "N", "Ga", "N", "Ga", "N", "Ga", "N", "Ga", "N", "Ga", "N", "Ga", "N", "Ga", "N", "Ga", "N", "Ga", "N", "Ga", "N", "Ga", "N", "Ga", "N", "Ga", "N", "Ga", "N", "In", "N", "Ga", "N", "Ga", "N", "Ga", "N", "Ga", "N", "Ga", "N", "Ga", "N", "Ga", "N", "Al", "N", "Al", "N", "Ga", "N", "Ga", "N", "Al", "N", "Al", "N", "Ga", "N", "Ga", "N", "Al", "N", "Ga", "N", "Al", "N", "Ga", "N", "Ga", "N", "Al", "N", "Ga", "N", "Al", "N", "Al", "N", "Al", "N", "Al", "N", "Al", "N", "Al", "N", "Ga", "N", "Ga", "N", "Al", "N"], "positions_A": [[0.017, 1.829, 1.353], [0.0, 1.823, 3.462], [1.594, 0.899, 3.989], [1.673, 0.859, 0.559], [-0.002, 1.822, 6.569], [-0.001, 1.822, 8.541], [1.59, 0.904, 9.166], [1.585, 0.905, 5.94], [-1.569, 4.563, 1.292], [-1.576, 4.56, 3.273], [-0.003, 3.667, 3.986], [-0.002, 3.751, 0.565], [-1.588, 4.551, 6.578], [-1.59, 4.55, 8.526], [-0.0, 3.659, 9.169], [-0.002, 3.655, 5.938], [3.15, 1.818, 1.306], [3.151, 1.819, 3.281], [4.715, 0.9, 3.98], [4.649, 0.865, 0.631], [3.157, 1.832, 6.575], [3.157, 1.835, 8.524], [4.723, 0.904, 9.169], [4.726, 0.906, 5.934], [1.571, 4.554, 1.299], [1.573, 4.555, 3.277], [3.156, 3.646, 3.93], [3.161, 3.645, 0.634], [1.585, 4.552, 6.575], [1.588, 4.55, 8.524], [3.155, 3.645, 9.206], [3.156, 3.646, 5.893], [0.001, 1.821, 11.871], [0.002, 1.821, 13.982], [1.597, 0.897, 14.512], [1.669, 0.859, 11.104], [-1.571, 4.562, 11.818], [-1.576, 4.56, 13.793], [-0.006, 3.666, 14.505], [0.001, 3.749, 11.108], [3.155, 1.812, 11.822], [3.154, 1.817, 13.797], [4.716, 0.904, 14.508], [4.644, 0.858, 11.109], [1.57, 4.561, 11.827], [1.574, 4.558, 13.807], [3.16, 3.644, 14.456], [3.155, 3.645, 11.179], [0.003, 1.823, 17.028], [0.034, 1.841, 18.925], [1.58, 0.914, 19.537], [1.587, 0.903, 16.474], [0.009, 1.823, 22.082], [0.005, 1.822, 24.021], [1.585, 0.913, 24.663], [1.616, 0.93, 21.432], [-1.582, 4.557, 17.055], [-1.584, 4.556, 18.952], [-0.007, 3.642, 19.54], [-0.038, 3.638, 16.457], [-1.581, 4.558, 22.081], [-1.613, 4.541, 24.032], [-0.005, 3.646, 24.661], [-0.002, 3.646, 21.424], [3.153, 1.826, 17.043], [3.121, 1.848, 18.925], [4.732, 0.92, 19.555], [4.725, 0.945, 16.462], [3.149, 1.828, 22.086], [3.151, 1.863, 23.984], [4.728, 0.919, 24.649], [4.699, 0.932, 21.501], [1.583, 4.551, 17.052], [1.582, 4.517, 18.992], [3.163, 3.639, 19.555], [3.196, 3.625, 16.423], [1.582, 4.548, 22.093], [1.612, 4.536, 24.049], [3.162, 3.637, 24.643], [3.16, 3.603, 21.441], [0.004, 1.823, 27.201], [0.036, 1.844, 29.096], [1.594, 0.903, 29.669], [1.581, 0.91, 26.624], [-1.587, 4.551, 27.185], [-1.588, 4.552, 29.08], [-0.006, 3.661, 29.678], [-0.036, 3.624, 26.609], [3.156, 1.834, 27.182], [3.123, 1.857, 29.066], [4.722, 0.911, 29.691], [4.736, 0.954, 26.607], [1.592, 4.548, 27.179], [1.59, 4.513, 29.119], [3.165, 3.644, 29.709], [3.198, 3.621, 26.534]]}, "run_times": ["r²SCAN+rVV10 relaxation of a strained layer in VASP, 2 runs (32 atoms): 1,132 to 2,093 s each on 16 vCPUs (AMD EPYC, Intel Xeon).", "r²SCAN and HSE06 levels of a strained layer in VASP, 2 runs (32 atoms): 1,900 to 2,771 s each on 16 vCPUs (AMD EPYC).", "r²SCAN levels of a strained layer, without and with spin–orbit coupling, in VASP, 2 runs (32 atoms): 623 to 1,873 s each on 16 vCPUs (AMD EPYC, Intel Xeon).", "r²SCAN relaxation of the superlattice in VASP, 2 runs (96 atoms): 996 to 2,740 s each on 60 vCPUs (AMD EPYC, Intel Xeon)."]}